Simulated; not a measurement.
{"formula": "Cu2HgSiTe3Se", "space_group": "Cm", "property": "effective masses", "method": {"name": "r²SCAN+rVV10 without spin–orbit coupling or phonons, as the bare bands' conductivity masses, averaged over each edge's carriers at 300 K", "program": "The DFT code and BoltzTraP2 26.3.1"}, "notes": ["A carrier's mass is the harmonic mean over directions.", "The distance to the next band is the least at one k-point, among the states within 0.1 eV of the edge.", "Spin–orbit coupling on its heavy atoms can change the masses markedly.", "Coordinates of k are in the reciprocal axes of the conventional cell.", "The remaining notes are on the crystal's structure and ground state.", "r²SCAN+rVV10 puts Cu's and Ag's filled d levels too high, so such a compound's gap is typically 0.6 to 1.1 eV too narrow, and can close.", "With spin–orbit coupling a gap in r²SCAN+rVV10 is usually too narrow, so it needn't be nearer the real one than the gap without."], "caution": "Some of these results are doubtful; see the notes after them.", "structure": {"cell": {"a": 8.51, "b": 8.543, "c": 7.121, "beta": 126.05}, "sites": [["Cu", "4b", 0, 0.2365, 0], ["Hg", "2a", 0.5011, 0, 0.4891], ["Si", "2a", 0.0069, 0, 0.4757], ["Te", "2a", 0.6368, 0, 0.2091], ["Te", "4b", 0.1328, 0.2275, 0.7585], ["Se", "2a", 0.0989, 0, 0.2275]], "relaxed_in": "r²SCAN+rVV10", "starting_structure": "a calculated one from the Open Quantum Materials Database"}, "values": {"electron_mass_mₑ": 0.15, "electron_masses_by_direction_mₑ": {"along b": 0.12, "along a": 0.13, "normal to the ab plane": 0.3}, "electron_density_of_states_mass_mₑ": 0.16, "effective_density_of_conduction_states_at_300_K_per_cm3": 1.5e+18, "conduction_bottom_at": "zone-boundary point k = (1, 0, −0.5)", "distance_to_the_next_conduction_band_eV": 1.54, "hole_mass_mₑ": 0.33, "hole_masses_by_direction_mₑ": {"at 6° from the normal to the bc plane": 0.14, "along b": 0.74, "at 6° from c": 1.5}, "hole_density_of_states_mass_mₑ": 0.56, "effective_density_of_valence_states_at_300_K_per_cm3": 1e+19, "valence_top_at": "Γ", "distance_to_the_next_valence_band_eV": 0.05}, "ground_state": {"method": "r²SCAN+rVV10", "program": "dft", "energy_above_hull_meV_per_atom": 23, "magnetic_order": "none"}, "notes_on_the_results": {"notes": ["The gap of these bands, 0.14 eV, is well under HSE06's with spin–orbit coupling, 0.56, so a light band's mass is probably too light."], "on_the_method": {"known_error": "These bands' gap is far from HSE06's, which our tests don't cover, and a light band's mass can then be off by a factor of two or more."}}, "run_times": {"this_property": ["r²SCAN+rVV10 single point with band energies, 5 runs (8 atoms, 5×5×5 k-mesh): from 12 s (bands at 72 k-points) to 20 s (bands at 320 k-points) on 16 vCPUs (AMD EPYC), summing to 82 s.", "r²SCAN+rVV10 single point with band energies (8 atoms, 5×5×5 k-mesh, bands at 23 k-points): 22 s on 4 vCPUs (AMD EPYC).", "BoltzTraP2, band interpolation and Boltzmann transport (8 atoms, 4 bands, 608 irreducible k-points): 24 s on 4 vCPUs (Intel Xeon).", "Together these used 25 vCPU-minutes."]}}